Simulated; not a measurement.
{"formula": "InGa3P4", "space_group": "P-43m", "property": "point defect", "of": {"defect": "In vacancy"}, "method": {"name": "HSE06 supercell at one k-point, with the atoms held where r²SCAN left them after a search in PBEsol, and corrected for its size", "program": "VASP 6.6.1, with our DFT code for the band gap and the permittivities, and pydefect 0.10.1 for the correction", "known_error": "This sort of defect wasn't checked systematically, but donors' levels deeper than 0.1 eV were 0.3 eV from measured ones on average, and anion vacancies' 0.5 eV."}, "notes": ["At a charge of −1 or above, the vacancy's holes can bond the anions around it in many ways. So further starting structures brought those anions together, or moved one towards the empty site. The most promising new structures, if any, were also relaxed in r²SCAN, and count where it finds them clearly lower. A still lower one isn't ruled out.", "The remaining notes are on the crystal's structure and ground state.", "The gap in r²SCAN is typically 20 to 30% too narrow, by our tests."], "caution": "Some of these results are doubtful; see the notes after them.", "structure": {"cell": {"a": 5.566}, "sites": [["In", "1a", 0, 0, 0], ["Ga", "3c", 0, 0.5, 0.5], ["P", "4e", 0.2602, 0.2602, 0.2602]], "relaxed_in": "r²SCAN", "starting_structure": "an ordered model of a disordered alloy, made by putting other elements into a structure from the Materials Project or the Crystallography Open Database and relaxing it with the learned potential PET-OMat"}, "values": {"host_band_gap_eV": 2.04, "stable_charges": [3, 1, -2, -3], "further_charges_may_be_stable": true, "transition_levels": [{"charges": "+3/+1", "above_valence_band_eV": null, "below_conduction_band_eV": null}, {"charges": "+1/-2", "above_valence_band_eV": 1.01, "below_conduction_band_eV": 1.04}, {"charges": "-2/-3", "above_valence_band_eV": 1.1, "below_conduction_band_eV": 0.95}]}, "ground_state": {"method": "r²SCAN", "program": "our DFT code", "energy_above_hull_meV_per_atom": 25, "magnetic_order": "none"}, "notes_on_the_results": {"notes": ["Charges from +3 to −3 were calculated, in a supercell of 48 atoms whose images lie 9.6 Å apart. There, at one mean-value k-point, away from Γ, VASP relaxed 34 defect structures with PBEsol, and then, with r²SCAN, the best at each charge that the defect held. A relaxation stops, often at its first step in the second functional, once it is predicted to gain under 4 meV more in the first or 8 meV in the second, and that gain is counted. One that runs out of steps may have up to 50 meV left. The size correction (after Kumagai and Oba) uses a static permittivity of 11.9.", "VASP then ran HSE06 on seven of the defect's structures and on the perfect cell, with the atoms held. Those are the states that were stable in r²SCAN or might become so, and the hybrid hasn't tested any other charge. The valence-band top is the perfect cell's highest level, moved by r²SCAN's step from its k-point to the true top, and the gap of 2.0 eV is HSE06's by our DFT code.", "A hybrid can put a charge's structures and spins in another order than r²SCAN does, and tends to favour bonds between anions. So any other one that r²SCAN had relaxed was to be repeated too, if by r²SCAN's differences of energy it would come within 0.2 eV of being stable in HSE06, or within 0.8 eV where it has more such bonds than r²SCAN's choice. That added two runs, at a charge of 0 and −1. For the charge of 0, a state with three more such bonds and one unpaired electron lies 0.11 eV below the first one that HSE06 ran, and takes its place. r²SCAN had put it 0.18 eV above its own choice.", "As the Fermi level rises through the gap, the defect's charge goes from +3 to +1, then −2, then −3. (+1/−2) lies 1.01 eV above the valence-band top and 1.04 eV below the conduction-band bottom. It takes more than one electron at once (negative U), and there the charge 0 lies 0.44 eV higher and −1 lies 0.13 eV higher. (−2/−3) lies 1.10 eV above the valence-band top and 0.95 eV below the conduction-band bottom.", "At a charge of −3, its 4 nearest P (at first 2.51 Å away) move about 0.3 Å inwards. At a charge of −2, with one unpaired electron and 40% of the atoms' spin on one P, its 4 nearest P (at first 2.51 Å away) move about 0.25 Å inwards. At a charge of +1, one P atom nearby moves 2.5 Å, into the empty site, and then has 3 P at 2.25 to 2.29 Å. At a charge of +3, one P atom nearby moves 2.5 Å, into the empty site, and then has 3 P at 2.25 Å.", "At a charge of +1 and +3 it has in effect become P on In's site beside a vacancy of P. No barrier to that change was calculated, so a plain vacancy may persist, with other levels. Only the nearest neighbours are listed, so longer bonds may be left out.", "Separate calculations, on this crystal or similar ones, suggest that, at a charge of +1, 0, −1, −2 or −3, the vacancy may have a lower structure than this search found. So the values that this is estimated to change most aren't given, and others may be off by some tenths of an eV. The other values and notes are for the structures that were found, which may persist behind a barrier that wasn't calculated."]}, "run_times": {"this_property": ["Our DFT code, r²SCAN single point (8 atoms, 54 k-points): 6 s on 4 vCPUs (AMD EPYC).", "Our DFT code, HSE06 single point with band energies (8 atoms, 54 k-points, bands at 1 k-point): 13 s on 16 vCPUs (AMD EPYC).", "Our DFT code, r²SCAN single point with band energies (8 atoms, 108 k-points, bands at 4 k-points): 6 s on 4 vCPUs (AMD EPYC).", "Our DFT code, r²SCAN DFPT Γ-point phonons, permittivity and Born charges with their ground state (8 atoms, 5×5×5 k-mesh, 7×7×7 k-mesh for the density and further k-points of its own for the field's response): 20 s on 16 vCPUs (AMD EPYC).", "pydefect, finite-size charge corrections, 43 runs: 2 to 4 s each on 4 vCPUs, summing to 89 s.", "Its runs, timed or not, include those on the perfect crystal, and the semilocal search for the defect's structures."]}}